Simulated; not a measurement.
{"formula": "Sc3Cu2", "space_group": "P4/mbm", "property": "optical response and colour of a metal", "method": {"name": "r²SCAN", "program": "dft", "known_error": "In our tests on 21 metals, its reflectance near 633 nm missed the measured one by 4 percentage points in the median, but by 19 to 28 in copper, TiN and AuAl₂, and in an earlier test by 38 in VN."}, "notes": ["The spectrum is that of independent particles, without local fields or spin–orbit coupling. The free electrons' damping isn't calculated, but taken as 0.1 eV. The transitions between bands are smeared by 0.1 eV, and their lifetimes, which would smooth peaks and dips, are left out.", "A reflectance is a flat surface's at normal incidence, and the colour is that of its mirror reflection in daylight. They and ε are means over polarisations. The film is free-standing and has that mean ε, and the sunlight is AM1.5G. The sphere is far smaller than the wavelength, and a value for a range is a mean over photon energy. The dip is the lowest clear local minimum from 390 to 750 nm, and its place is only rough.", "r²SCAN puts the filled d bands of Cu too high, so any transitions from them begin too low, in a true metal by some tenths of an eV. These are the figures of the magnetic order that is given, and can change much with that order. The plasma energy and colour can be far off if the moments are false.", "The lowest plasmon is taken as the first energy at which ε₁ rises through zero with an ε₂ under 2, or under 5 if that zero is sharp. The strongest peak of energy loss can lie far higher. Over 8 eV ε₁ often grazes zero, so the plasmon can be many eV wide, and another zero could have counted. Its energy hasn't been tested against measurement."], "caution": "The crystal's structure or ground state is in some doubt; see the notes after the results.", "values": {"unscreened_plasma_energy_of_free_electrons_eV": 2.59, "least_unscreened_plasma_energy_over_polarisations_eV": 2.3, "polarisation_of_plasmon_and_onset": "along c", "lowest_plasmon_eV": 13.03, "interband_onset_eV": null, "reflectance_percent": {"450 nm": 33, "550 nm": 52, "633 nm": 62, "650 nm": 63}, "permittivity_at_633_nm": {"ε1": -7.5, "ε2": 10}, "dip_in_reflectance": {"wavelength_nm": 440, "reflectance_percent": 33}, "interband_ε2": {"0.5 eV": 93, "0.75 eV": 61, "1 eV": 47, "1.25 eV": 30, "1.5 eV": 18, "2 eV": 9.7, "3 eV": 7.7, "5 eV": 5.1}, "plasmonic_quality_−ε1/ε2_at_633_nm": 0.73, "colour_CIELAB": {"L*": 77, "a*": 4, "b*": 20, "C*": 20}, "sunlight_absorbed_by_an_opaque_piece_percent": 39, "daylight_through_a_10_nm_film_percent": 46, "width_of_hyperbolic_range_eV": 0.0, "absorption_of_a_small_sphere_in_water_um2_per_um3": {"400 to 700 nm": 28, "700 to 1350 nm": 5.1}, "mean_interband_ε2_from_800_to_2500_nm": 47}, "structure": {"cell": {"a": 7.414, "c": 3.445}, "sites": [["Sc", "2a", 0, 0, 0], ["Sc", "4h", 0.1636, 0.6636, 0.5], ["Cu", "4g", 0.3737, 0.8737, 0]], "relaxed_in": "r²SCAN", "starting_structure": "a guess, made by putting other elements into a known structure and scaling its cell"}, "ground_state": {"method": "r²SCAN", "program": "dft", "energy_above_hull_meV_per_atom": 68, "magnetic_order": "ferromagnetic"}, "notes_on_the_results": {"notes": ["The free electrons' plasma energy is 2.59 eV (2.3 across c and 3.1 along c). The plasmon is given for light polarised along c, where the crystal conducts best. That polarisation's ε₁ first rises through zero at 2.68 eV, but with an ε₂ of 7.3 that is too damped to count as a plasmon. The lowest zero that is sharp, or has little loss, is the plasmon at 13.03 eV.", "Up to 8 eV, the mean ε₂ of the transitions between bands has local peaks of 11 at 3.7 eV and 6.0 at 6.5 eV. For light polarised along c, the ε₂ of the transitions between bands is already over 1 at 0.3 eV, the lowest energy that is looked at, so no onset is given. A clear window, in which it stays under 1 just above the plasmon, is looked for only where the plasmon lies under 5 eV.", "At 633 nm, depending on the polarisation, it reflects 60% across c and 66% along c, a contrast of 6 points.", "Between 0.5 and 5 eV, a small sphere of it in water absorbs with its most prominent peak at 2.40 eV, where its cross-section for each volume is 37 μm² per μm³ and ε is −3.2 + 6.7i for the polarisation that absorbs most. By 5 eV that cross-section has risen further, to 90. The sphere's plasmon needs ε₁ near −3.5 and a small ε₂.", "From 5.67 eV to 6.19 eV, ε₁ is negative for one polarisation and positive for another, and that is the widest of several such stretches. But to count as hyperbolic it has to be larger in size than ε₂ in both, and no such range is 0.05 eV wide. Within that stretch it comes nearest at 5.93 eV, where ε is 1.1 + 4.1i across c and −1.0 + 3.7i along c.", "The remaining notes are on the crystal's structure and ground state.", "Another structure of this formula, one from Alexandria in space group P4/mmm, lies 35 meV per atom below the crystal.", "DFT often gives a metal weak moments that the real one lacks, so this one's may not be real."]}, "run_times": {"this_property": ["r²SCAN single point with independent-particle optics (10 atoms, 500 k-points, 160 bands, k·p interpolation between the k-points, spin-polarised): 45 s on 16 vCPUs (AMD EPYC)."]}}